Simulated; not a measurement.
{"formula": "ZnCrRhO4", "space_group": "Imma", "property": "magnetic ground state among collinear orders", "method": {"name": "r²SCAN+U (U = 1 eV on Cr)", "program": "dft", "known_error": "On oxides and halides with a U in our tests, it told rightly whether a magnet has a net moment or is an antiferromagnet in 158 of 184, missed measured ordered moments by 0.3 μB on average, and gave an order to 10 of 11 that really have none. Its competing phases and elements may have used any of our builds. Put on one zero, their energies agreed within 0.13 meV per atom in nine of ten, but about one magnetic run in fifty ended in another state."}, "notes": ["The moments are spins alone, and a site's is that within a sphere whose radius is about 0.4 of its atom's shortest bond.", "In our tests on oxides, the gap in r²SCAN with a U missed measured ones by 0.5 eV on average, and was about as often too wide as too narrow."], "caution": "Some of these results are doubtful; see the notes after them.", "values": {"magnetic_order": "antiferromagnetic", "kind_of_order_is_decided_in_this_method": true, "net_moment_μB_per_formula_unit": 0.0, "site_moments_μB": {"Cr": [2.44, -2.44]}, "list_of_orders": [{"order": "the ground state's order (spins opposed in all of the Cr–Cr pairs at 2.96 Å, half at 5.16 Å and all at 6.02 Å)", "energy_meV_per_magnetic_atom": -7.7}, {"order": "spins opposed in all of the Cr–Cr pairs at 2.96 Å, none at 5.16 Å and none at 6.02 Å", "energy_meV_per_magnetic_atom": -7.0}, {"order": "spins opposed in all of the Cr–Cr pairs at 2.96 Å, all at 5.16 Å and none at 6.02 Å", "energy_meV_per_magnetic_atom": -6.7}, {"order": "spins opposed in half of the Cr–Cr pairs at 2.96 Å, half at 5.16 Å and none at 6.02 Å", "energy_meV_per_magnetic_atom": -4.5}, {"order": "parallel spins", "energy_meV_per_magnetic_atom": 0}]}, "structure": {"cell": {"a": 5.887, "b": 6.036, "c": 8.395}, "sites": [["Zn", "4e", 0, 0.25, 0.6299], ["Cr", "4c", 0.25, 0.25, 0.25], ["Rh", "4a", 0, 0, 0], ["O", "8h", 0, 0.0254, 0.2444], ["O", "8i", 0.2333, 0.25, 0.013]], "relaxed_in": "r²SCAN+U (U = 1 eV on Cr)", "starting_structure": "a calculated one from the Alexandria database"}, "ground_state": {"method": "r²SCAN+U", "program": "dft", "energy_above_hull_meV_per_atom": 0}, "notes_on_the_results": {"notes": ["By their coarse meshes of k-points, the list's energies can be several meV off.", "Spins are opposed in all of the Cr–Cr pairs at 2.94 Å.", "This is the lowest state found from ten collinear starts. The list's distances and energies, per Cr, are from rougher runs with fewer k-points, on the structure relaxed from parallel spins. With the two compared states relaxed and with the full k-points, this state lies 10.2 meV per Cr below parallel spins. The list leaves out further states, from −3.9 up."]}}